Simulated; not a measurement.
{"formula": "PbRuO3", "space_group": "Pnma", "property": "band gap", "method": {"name": "HSE06, without phonons or spin–orbit coupling", "program": "dft", "known_error": "In our tests HSE06 and r²SCAN disagreed on which magnets are half-metals, as on Co₂MnSi and Co₂FeSi, and we have no test of one spin's gap against measurement."}, "notes": ["HSE06 exaggerates a metal's splitting of the spins, and can make a half-metal of one that really has no such gap, or no moments.", "The calculation keeps the crystal's symmetry, so it could miss a gap that needs orbitals or charges to order, or atoms to pair.", "Spin–orbit coupling, which is left out, can open a gap in a partly filled 4d or 5d shell.", "The remaining notes are on the crystal's structure and ground state.", "Without a U, r²SCAN can turn an insulating oxide or halide with moments into a metal.", "The magnetic orders were compared without spin–orbit coupling, which is strong on Ru, and can change which is lowest.", "r²SCAN can give a metal moments that are too large, or that the real one lacks, and can choose the wrong order."], "caution": "Some of these results are doubtful; see the notes after them.", "values": {"band_gap_eV": 0.0, "gap_of_one_spin_eV": 1.3}, "structure": {"cell": {"a": 5.58, "b": 7.862, "c": 5.642}, "sites": [["Pb", "4c", 0.0124, 0.25, 0.4928], ["Ru", "4a", 0, 0, 0], ["O", "4c", -0.0035, 0.25, 0.9383], ["O", "8d", 0.2305, 0.5353, 0.7308]], "relaxed_in": "r²SCAN", "starting_structure": "a calculated one from the Materials Cloud three-dimensional crystals database, as copied in the data set Massive Atomic Diversity"}, "ground_state": {"method": "r²SCAN", "program": "dft", "energy_above_hull_meV_per_atom": 103, "band_gap_eV": 0.0, "band_gap_with_spin_orbit_eV": 0.0, "magnetic_order": "ferromagnetic"}, "notes_on_the_results": {"notes": ["The valence and conduction bands overlap, by at least 0.18 eV.", "It is a half-metal in HSE06: the majority spin has a gap of 1.30 eV, with the Fermi level about 0.2 eV above the gap's lower edge.", "HSE06's state is the lower of two that were found with the d or f orbitals filled differently, by 4 meV per atom.", "In r²SCAN it is a half-metal too.", "The remaining notes are on the crystal's structure and ground state.", "Another structure of this formula, one built by analogy with a form of PbOsO₃, in space group Fd-3m, lies 37 meV per atom below the crystal."]}, "run_times": {"this_property": ["HSE06 single point with band energies, 2 runs (20 atoms, 64 k-points, bands at 9 k-points, spin-polarised): 12 to 15 min each on 16 vCPUs (AMD EPYC).", "PBEsol+U single point, 6 runs (20 atoms, 18 k-points, spin-polarised): 11 to 58 s each on 4 vCPUs, summing to 2.1 min.", "PBEsol+U search for the lowest filling of the orbitals (20 atoms, 18 k-points, spin-polarised, light settings): 13 min on 4 vCPUs (AMD EPYC).", "Together these used 8.2 vCPU-hours."]}}